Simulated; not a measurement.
{"formula": "NaCo2FeF8", "space_group": "Cmmm", "property": "magnetic ground state among collinear orders", "method": {"name": "r²SCAN+U (U = 2.3 eV on Co and 2.5 eV on Fe)", "program": "dft", "known_error": "On oxides and halides with a U in our tests, it told rightly whether a magnet has a net moment or is an antiferromagnet in 158 of 184, missed measured ordered moments by 0.3 μB on average, and gave an order to 10 of 11 that really have none. Its competing phases and elements may have used any of our builds. Put on one zero, their energies agreed within 0.13 meV per atom in nine of ten, but about one magnetic run in fifty ended in another state."}, "notes": ["The moments are spins alone, and a site's is that within a sphere whose radius is about 0.4 of its atom's shortest bond.", "A label such as F2 counts that element's sites, in the structure's order.", "In our tests on five chlorides and bromides, the gap in r²SCAN with a U was up to 1.5 eV too narrow. We have tested no fluoride, whose gap may be several eV too narrow."], "caution": "Some of these results are doubtful; see the notes after them.", "structure": {"cell": {"a": 6.708, "b": 6.75, "c": 6.403}, "sites": [["Na", "2a", 0, 0, 0], ["Co", "4l", 0, 0.5, 0.2482], ["Fe", "2d", 0, 0, 0.5], ["F", "4i", 0, 0.3176, 0], ["F", "4j", 0, 0.2962, 0.5], ["F", "8o", 0.1987, 0, 0.2825]], "relaxed_in": "r²SCAN+U (U = 2.3 eV on Co and 2.5 eV on Fe)", "starting_structure": "a calculated one from the Alexandria database"}, "values": {"magnetic_order": "antiferromagnetic", "kind_of_order_is_decided_in_this_method": true, "net_moment_μB_per_formula_unit": 0.0, "site_moments_μB": {"Co": [2.62, -2.62], "Fe": [4.07, -4.07], "F2": [0.03, -0.03], "F3": [0.07, -0.07]}, "list_of_orders": [{"order": "the ground state's order (spins opposed in all of the Co–Co pairs at 3.17 Å, none at 3.24 Å, all of the Co–Fe pairs at 3.74 Å and none of the Co–Co pairs at 4.76 Å)", "energy_meV_per_magnetic_atom": -45}, {"order": "Co opposed to Fe (spins opposed in none of the Co–Co pairs at 3.17 Å, none at 3.24 Å, all of the Co–Fe pairs at 3.74 Å and none of the Co–Co pairs at 4.76 Å)", "energy_meV_per_magnetic_atom": -44}, {"order": "spins opposed in all of the Co–Co pairs at 3.17 Å, none at 3.24 Å, half of the Co–Fe pairs at 3.74 Å and all of the Co–Co pairs at 4.76 Å", "energy_meV_per_magnetic_atom": -29}, {"order": "parallel spins", "energy_meV_per_magnetic_atom": 0}]}, "ground_state": {"method": "r²SCAN+U", "program": "dft", "energy_above_hull_meV_per_atom": 18}, "notes_on_the_results": {"notes": ["By their coarse meshes of k-points, the list's energies can be several meV off.", "Spins are opposed in all of the Co–Co pairs at 3.18 Å and in none at 3.22 Å. The spins form alternating (001) layers, 1.6 to 3.2 Å apart.", "This is the lowest state found from 15 collinear starts. The list's distances and energies, per Co or Fe atom, are from rougher runs with fewer k-points, on the structure relaxed from parallel spins. With the two compared states relaxed and with the full k-points, this state lies 45 meV per Co or Fe atom below parallel spins. The list leaves out further states, from −28 up.", "The electrons with a U may settle in several states, and this is the lowest that a search found in this cell."]}}